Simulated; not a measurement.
{"formula": "Rb2RaU2O7", "space_group": "I4/mmm", "property": "effective masses", "method": {"name": "r²SCAN+U without spin–orbit coupling or phonons, as the bare bands' conductivity masses, averaged over each edge's carriers at 300 K", "program": "The DFT code and BoltzTraP2 26.3.1"}, "notes": ["A carrier's mass is the harmonic mean over directions.", "The distance to the next band is the least at one k-point, among the states within 0.1 eV of the edge.", "The moments are held in their order, which a real crystal may have lost at 300 K. Another order, even of nearly the same energy, can halve or double a heavy mass.", "Values are capped at 50 mₑ. A heavier mass is only rough, and the interpolation's noise can make it far too light.", "These masses can depend strongly on the U, and with the same U two codes differed by a quarter in one of our tests. Real carriers in such a crystal may hop as small polarons, which are left out.", "In reality an actinide's 5f bands are much changed by spin–orbit coupling and by correlation, which are left out, so the figures for any edge that is made of them are only a rough guide.", "The remaining notes are on the crystal's structure and ground state.", "Nearly all the compounds of Ra from which the hull is built are copies of like elements' compounds, so a missing competing phase is likelier than usual.", "The ground state's moments on uranium are the spins alone, without the orbital moments that spin–orbit coupling brings. The real moments on uranium, and their order, may be quite different, or they may vanish.", "In our tests on UO₂, CeO₂ and CeF₃, the gap in r²SCAN+U was about 1 to 3 eV too narrow (against the measured gaps in Chen and Kaltsoyannis, J. Phys. Chem. C 126, 11426, 2022; Lukens et al., Chemical Science, 2023; and Itoh et al., Journal of Luminescence, 2009).", "With spin–orbit coupling a gap in r²SCAN+U is usually too narrow, so it needn't be nearer the real one than the gap without.", "r²SCAN+U can choose the wrong magnetic order, or give one to a crystal that really has none."], "caution": "Some of these results are doubtful; see the notes after them.", "structure": {"cell": {"a": 4.405, "c": 22.892}, "sites": [["Rb", "4e", 0, 0, 0.1926], ["Ra", "2a", 0, 0, 0], ["U", "4e", 0, 0, 0.4029], ["O", "2b", 0, 0, 0.5], ["O", "4e", 0, 0, 0.3168], ["O", "8g", 0, 0.5, 0.0891]], "relaxed_in": "r²SCAN+U (U = 1 eV on uranium)", "starting_structure": "a guess, made by putting other elements into another crystal's structure, with its cell estimated from like compounds, by learned potentials and a fit to DFT's volumes"}, "values": {"electron_mass_mₑ": 4.0, "electron_masses_by_direction_mₑ": {"in the ab plane": 2.7, "along c": "over 50"}, "electron_density_of_states_mass_mₑ": 9.0, "effective_density_of_conduction_states_at_300_K_per_cm3": 6.8e+20, "distance_to_the_next_conduction_band_of_its_spin_eV": 0.0, "hole_mass_mₑ": "over 50", "hole_masses_by_direction_mₑ": {"in the ab plane": "over 50", "along c": "over 50"}, "hole_density_of_states_mass_mₑ": 38, "effective_density_of_valence_states_at_300_K_per_cm3": 5.8e+21, "distance_to_the_next_valence_band_of_its_spin_eV": 0.0}, "ground_state": {"method": "r²SCAN+U", "program": "dft", "energy_above_hull_meV_per_atom": 0, "magnetic_order": "antiferromagnetic"}, "notes_on_the_results": {"notes": ["Electrons: 2.69 mₑ in the ab plane and 510 along c, with a harmonic mean of 4.03. Their density-of-states mass, with all bands and valleys, is 9.05 mₑ. At the edge's own wavevector, the next band of its spin lies 0.01 eV higher. Among the states within 0.1 eV of the edge, that vertical distance falls to zero.", "Holes: 230 mₑ in the ab plane and over 74000 along c, with a harmonic mean of 350. Their density-of-states mass, with all bands and valleys, is 37.7 mₑ. Two bands of one spin meet at the edge, to within 5 meV.", "The magnetic cell is twice as large as the crystal's primitive cell. That folds the bands, so the next band can be the same one, brought from another wavevector."], "on_the_method": {"known_error": "We have no test on magnets or on bands as narrow as its electrons' and holes', whose masses depend strongly on the functional and the U, and whose real carriers often hop as small polarons."}}, "run_times": {"this_property": ["r²SCAN+U single point with band energies, 5 runs (24 atoms, 100 k-points, spin-polarised): from 84 s (bands at 35 k-points) to 7.5 min (bands at 320 k-points) on 16 vCPUs (Intel Xeon), summing to 20 min.", "BoltzTraP2, band interpolation and Boltzmann transport (24 atoms, 22 bands, 351 irreducible k-points): 8 s on 4 vCPUs (AMD EPYC).", "Together these used 5.4 vCPU-hours."]}}